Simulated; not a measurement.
{"subject": "Diffusion of Ag along the (21-31) twin boundary of Ru (hcp)", "series": ["Solutes and the host's own atoms diffusing along the (21-31) twin boundary of Ru (hcp), in which the moving element changes", "Diffusion of Ag along grain boundaries of Ru (hcp), in which the boundary changes", "Diffusion of Ag along the (21-31) twin boundary of metals, in which the host changes"], "method": "Plane-wave PAW r²SCAN, at a cutoff of 450 eV, with no spin–orbit coupling, zero-point energy, tunnelling or entropy. The periodic cell has 168 sites and one defect, 8.9 Å from its images. Its size is fixed, as are the atoms at its second boundary, 12.4 Å away. The perfect crystal's cell has 96 sites, and meshes that are about as dense. A learned potential proposed the defect's forms and the hops between them, some of several atoms at once, within about 4.5 Å of the boundary. An optimiser of ours then relaxed on r²SCAN's forces the forms that might be lowest, and the forms and saddles of the lowest routes, aiming at 0.03 eV/Å, on 4 k-points and with a Gaussian smearing of 0.25 eV. Those runs had no spin. It passed by those of the host's hops that the potential, corrected by the case's DFT results, put about 0.3 eV or more under their route's top. For some lesser hop it found only a path that stays under the route's top, and no saddle. Hops in which atoms pass from site to site in a ring round the cell were left out. Each relaxed hop was traced from end to end, in steps that move no atom by more than about 1 Å, so a short one may have no points but its ends and its top. No frequencies were calculated. Each energy is a single point on 25 k-points, with a search for lower electronic states, extrapolated from a smearing of 0.15 eV. There the program solves a few k-points and interpolates to the rest, and the search's trials take a coarser mesh. The other methods are such single points on r²SCAN's deciding structures, on 25 k-points, scaled to their own volume of Ru: PBEsol (360 eV, lengths × 0.9954) and RPBE (360 eV, lengths × 1.0116). Lengths, charges and moments are r²SCAN's. A route is a chain of hops that carries Ag on without end, at least partly along the named direction, and its migration barrier is its highest point over that defect's lowest form. A guest and its vacancy or extra atom travel together, within about half the cell's width, so routes on which they part are left out. Each activation energy counts from the lowest state in its own cell, so where the boundary binds the mover it can have a higher one than the crystal and still carry more. An activation energy adds the cost of forming that defect from the lowest state of Ag in the same cell, with the host's atoms taken from or given to the perfect crystal.", "known_errors": "In random cases without a gap, a second search, twice as hard and on another potential, changed the easiest direction's value by 0.03 eV on average (2% of the mean value), and by over 0.1 eV in 4 of 32, and the other direction's by 0.02 eV on average (1% of the mean value), and by over 0.1 eV in 3 of 32. In tests, mostly of metals' grain boundaries, a new search in a cell of about twice the area changed the easiest direction's value by 0.15 eV on average (8% of the mean value), and by over 0.1 eV in 7 of 12, and the other direction's by 0.13 eV on average (6% of the mean value), and by over 0.1 eV in 3 of 11. One ordered boundary or interface at 0 K isn't a real one, which is more disordered and has many routes.", "lab_check": "This sort missed its lab check, of activation energies in metals. Differences between guests in one metal were off by 0.41 eV, or 148% of their measured size. Differences between metals' self-diffusion were off by 0.50 eV, or 54% of their measured size. Most guests' measurements are of the triple product, which includes segregation, and were compared with the route's top over the guest in the perfect crystal. The median of three of our higher-energy boundaries stood for a polycrystal. Each was taken in its easiest direction, though a real polycrystal needs the harder ones too.", "clean_boundary": {"method": "r²SCAN", "crystal": "hcp", "disorientation_deg": 31.92, "energy_J_m2": 1.965, "excess_volume_A": 0.3, "work_of_separation_J_m2": 5.08, "roomiest_hole_radius_A": 2.09, "roomiest_hole_radius_in_the_bulk_A": 1.89, "repeat_in_coincidence_cells": 1, "found_by": "A search of 1,665 trials on interatomic potentials, ranked by the learned PET-MAD, varied the grains' slide, the boundary's number of atoms and its repeat, at the crystal's composition. r²SCAN relaxed the lowest candidates, and this is the lowest of those that ended soundly, or the simplest that ties with it."}, "doubts": ["Some of these results are doubtful; see the notes after them."], "in_the_perfect_crystal": [{"defect": "Ag on a site", "searched": {"PET-MAD": {"starts": 5, "forms": 1}, "r²SCAN": {"forms": 1}}, "forms": [{"form": "A", "Ag": {"neighbours_A": {"Ru": [2.69, 2.7, 2.7, 2.7, 2.7, 2.7, 2.74, 2.74, 2.74, 2.74, 2.74, 2.74]}, "next_atom_beyond_those_A": 3.77, "Voronoi_volume_A3": 14.2, "from_the_nearest_Ru_site_A": 0.0, "Bader_charge_e": -0.12}, "over_the_lowest_form_eV": {"r²SCAN": 0.0}}], "lowest_form_over_the_lowest_state_of_Ag_here_eV": {"r²SCAN": 0.0, "PBEsol": 0.0, "RPBE": 0.0}}, {"defect": "Ag in place of Ru, with one Ru vacancy", "searched": {"PET-MAD": {"starts": 40, "forms": 11, "paths": 35}, "r²SCAN": {"forms": 4, "paths": 3, "further_tops_looked_at": 1}}, "forms": [{"form": "A", "Ag": {"neighbours_A": {"Ru": [2.65, 2.66, 2.69, 2.69, 2.72, 2.74, 2.74, 2.76, 2.77, 2.78, 2.78]}, "next_atom_beyond_those_A": 3.7, "Voronoi_volume_A3": 15.6, "from_the_nearest_Ru_site_A": 0.11, "Bader_charge_e": -0.11}, "emptiest_Ru_site_before_it_was_emptied": {"neighbours_A": {"Ru": [2.64, 2.64, 2.64, 2.64, 2.64, 2.64, 2.7, 2.7, 2.7, 2.7, 2.7, 2.7]}, "next_atom_beyond_those_A": 3.78, "Voronoi_volume_A3": 13.5}, "nearest_atom_to_that_site_now_A": 2.54, "Ag_to_that_A": 2.54, "over_the_lowest_form_eV": {"r²SCAN": 0.0}}, {"form": "B", "Ag": {"neighbours_A": {"Ru": [2.67, 2.67, 2.69, 2.69, 2.7, 2.71, 2.73, 2.73, 2.77, 2.78, 2.86]}, "next_atom_beyond_those_A": 3.69, "Voronoi_volume_A3": 15.5, "from_the_nearest_Ru_site_A": 0.09, "Bader_charge_e": -0.12}, "emptiest_Ru_site_before_it_was_emptied": {"neighbours_A": {"Ru": [2.64, 2.64, 2.64, 2.64, 2.64, 2.64, 2.7, 2.7, 2.7, 2.7, 2.7, 2.7]}, "next_atom_beyond_those_A": 3.78, "Voronoi_volume_A3": 13.5}, "nearest_atom_to_that_site_now_A": 2.61, "Ag_to_that_A": 2.61, "over_the_lowest_form_eV": {"r²SCAN": 0.02}}, {"form": "C", "Ag": {"neighbours_A": {"Ru": [2.69, 2.69, 2.7, 2.7, 2.7, 2.7, 2.74, 2.74, 2.74, 2.74, 2.75, 2.75]}, "next_atom_beyond_those_A": 3.77, "Voronoi_volume_A3": 14.2, "from_the_nearest_Ru_site_A": 0.0, "Bader_charge_e": -0.11}, "emptiest_Ru_site_before_it_was_emptied": {"neighbours_A": {"Ru": [2.64, 2.64, 2.64, 2.64, 2.64, 2.64, 2.7, 2.7, 2.7, 2.7, 2.7, 2.7]}, "next_atom_beyond_those_A": 3.78, "Voronoi_volume_A3": 13.5}, "nearest_atom_to_that_site_now_A": 2.61, "Ag_to_that_A": 4.68, "over_the_lowest_form_eV": {"r²SCAN": 0.35}}], "lowest_form_over_the_lowest_state_of_Ag_here_eV": {"r²SCAN": 2.43, "PBEsol": 2.66, "RPBE": 2.27}, "main_hops": [{"hop": 1, "between_forms": ["B", "B"], "atoms_that_move_A": [["Ag", 2.52]], "Ag_at_the_top": {"neighbours_A": {"Ru": [2.46, 2.51, 2.51, 2.6, 2.87, 2.87, 2.88, 2.88]}, "next_atom_beyond_those_A": 3.48, "Voronoi_volume_A3": 17.5, "Bader_charge_e": -0.04}, "top_over_its_two_ends_eV": {"r²SCAN": [1.4, 1.4]}, "top_over_the_lowest_form_eV": {"r²SCAN": 1.42}}, {"hop": 2, "between_forms": ["B", "B"], "atoms_that_move_A": [["Ru", 2.76]], "Ru_at_the_top": {"neighbours_A": {"Ru": [2.35, 2.47, 2.47, 2.79, 2.8, 2.8, 2.8], "Ag": [2.6]}, "next_atom_beyond_those_A": 3.45, "Voronoi_volume_A3": 16.8, "Bader_charge_e": 0.1}, "top_over_its_two_ends_eV": {"r²SCAN": [2.23, 2.23]}, "top_over_the_lowest_form_eV": {"r²SCAN": 2.25}}, {"hop": 3, "between_forms": ["B", "C"], "atoms_that_move_A": [["Ru", 2.63]], "Ru_at_the_top": {"neighbours_A": {"Ru": [2.4, 2.44, 2.44, 2.54, 2.8, 2.8, 2.83, 2.83]}, "next_atom_beyond_those_A": 3.46, "Voronoi_volume_A3": 16.8, "Bader_charge_e": 0.08}, "top_over_its_two_ends_eV": {"r²SCAN": [2.34, 2.01]}, "top_over_the_lowest_form_eV": {"r²SCAN": 2.36}}], "lowest_route_in_any_direction": {"hops_in_a_repeat": 5, "repeat_A": 2.7, "highest_hop": 3, "migration_barrier_eV": {"r²SCAN": 2.36, "PBEsol": 2.45, "RPBE": 2.17}}}, {"defect": "Ag as an interstitial, or on a site beside an interstitial Ru atom", "not_calculated": "The learned potential put this defect's forms, and any routes that it found, over 1 eV above another's."}], "at_the_boundary": [{"defect": "Ag on a site", "searched": {"PET-MAD": {"starts": 36, "forms": 20}, "r²SCAN": {"forms": 3}}, "forms": [{"form": "A", "Ag": {"height_A": 0.18, "neighbours_A": {"Ru": [2.64, 2.67, 2.68, 2.77, 2.83, 2.85, 2.86, 2.87, 2.87, 2.89, 2.9, 2.9]}, "next_atom_beyond_those_A": 3.6, "Voronoi_volume_A3": 15.8, "from_the_nearest_Ru_site_A": 0.08, "Bader_charge_e": -0.12}, "over_the_lowest_form_eV": {"r²SCAN": 0.0}}, {"form": "B", "Ag": {"height_A": 0.57, "neighbours_A": {"Ru": [2.58, 2.65, 2.7, 2.74, 2.76, 2.79, 2.84, 2.85, 2.91, 3.0]}, "next_atom_beyond_those_A": 3.33, "Voronoi_volume_A3": 16.7, "from_the_nearest_Ru_site_A": 0.09, "Bader_charge_e": -0.08}, "over_the_lowest_form_eV": {"r²SCAN": 0.08}}], "lowest_form_over_the_lowest_state_of_Ag_here_eV": {"r²SCAN": 0.0, "PBEsol": 0.0, "RPBE": 0.0}}, {"defect": "Ag in place of Ru, with one Ru vacancy", "searched": {"PET-MAD": {"starts": 292, "forms": 272, "paths": 562}, "r²SCAN": {"forms": 24, "paths": 21, "further_tops_looked_at": 8}}, "forms": [{"form": "A", "Ag": {"height_A": 0.13, "neighbours_A": {"Ru": [2.69, 2.77, 2.77, 2.83, 2.85, 2.87, 3.02, 3.04, 3.15, 3.16, 3.27, 3.31, 3.4]}, "next_atom_beyond_those_A": 3.41, "Voronoi_volume_A3": 18.7, "from_the_nearest_Ru_site_A": 0.9, "Bader_charge_e": 0.0}, "emptiest_Ru_site_before_it_was_emptied": {"height_A": 1.34, "neighbours_A": {"Ru": [2.33, 2.57, 2.59, 2.59, 2.59, 2.6, 2.64, 2.67, 2.72, 2.83]}, "next_atom_beyond_those_A": 3.66, "Voronoi_volume_A3": 13.8}, "nearest_atom_to_that_site_now_A": 1.48, "Ag_to_that_A": 1.48, "over_the_lowest_form_eV": {"r²SCAN": 0.0}}, {"form": "B", "Ag": {"height_A": 0.59, "neighbours_A": {"Ru": [2.62, 2.65, 2.7, 2.71, 2.75, 2.78, 2.88, 2.91, 2.93, 3.21]}, "next_atom_beyond_those_A": 3.39, "Voronoi_volume_A3": 17.3, "from_the_nearest_Ru_site_A": 0.27, "Bader_charge_e": -0.09}, "emptiest_Ru_site_before_it_was_emptied": {"height_A": 1.69, "neighbours_A": {"Ru": [2.47, 2.57, 2.58, 2.6, 2.6, 2.6, 2.61, 2.65, 2.67, 2.7, 2.91]}, "next_atom_beyond_those_A": 3.65, "Voronoi_volume_A3": 13.3}, "nearest_atom_to_that_site_now_A": 2.22, "Ag_to_that_A": 2.67, "over_the_lowest_form_eV": {"r²SCAN": 1.11}}, {"form": "C", "Ag": {"height_A": 1.01, "neighbours_A": {"Ru": [2.47, 2.61, 2.61, 2.65, 2.69, 2.71, 2.72, 2.8, 2.95]}, "next_atom_beyond_those_A": 3.35, "Voronoi_volume_A3": 16.6, "from_the_nearest_Ru_site_A": 0.14, "Bader_charge_e": -0.13}, "emptiest_Ru_site_before_it_was_emptied": {"height_A": 1.59, "neighbours_A": {"Ru": [2.63, 2.65, 2.65, 2.65, 2.68, 2.7, 2.71, 2.72, 2.77, 2.81, 2.87]}, "next_atom_beyond_those_A": 3.67, "Voronoi_volume_A3": 15.1}, "nearest_atom_to_that_site_now_A": 2.54, "Ag_to_that_A": 2.54, "over_the_lowest_form_eV": {"r²SCAN": 1.84}}, {"form": "D", "Ag": {"height_A": 0.97, "neighbours_A": {"Ru": [2.47, 2.64, 2.65, 2.65, 2.66, 2.69, 2.75, 2.76, 2.77, 2.84]}, "next_atom_beyond_those_A": 3.32, "Voronoi_volume_A3": 15.1, "from_the_nearest_Ru_site_A": 0.07, "Bader_charge_e": -0.15}, "emptiest_Ru_site_before_it_was_emptied": {"height_A": 0.57, "neighbours_A": {"Ru": [2.43, 2.56, 2.63, 2.65, 2.65, 2.68, 2.83, 2.87, 2.91, 3.02]}, "next_atom_beyond_those_A": 3.28, "Voronoi_volume_A3": 15.6}, "nearest_atom_to_that_site_now_A": 2.39, "Ag_to_that_A": 3.79, "over_the_lowest_form_eV": {"r²SCAN": 1.93}}, {"form": "E", "Ag": {"height_A": 1.64, "neighbours_A": {"Ru": [2.52, 2.64, 2.65, 2.65, 2.67, 2.68, 2.69, 2.75, 2.75, 2.79]}, "next_atom_beyond_those_A": 3.66, "Voronoi_volume_A3": 15.2, "from_the_nearest_Ru_site_A": 0.09, "Bader_charge_e": -0.18}, "emptiest_Ru_site_before_it_was_emptied": {"height_A": 0.57, "neighbours_A": {"Ru": [2.43, 2.56, 2.63, 2.65, 2.65, 2.68, 2.83, 2.87, 2.91, 3.02]}, "next_atom_beyond_those_A": 3.28, "Voronoi_volume_A3": 15.6}, "nearest_atom_to_that_site_now_A": 2.36, "Ag_to_that_A": 2.82, "over_the_lowest_form_eV": {"r²SCAN": 2.1}}], "lowest_form_over_the_lowest_state_of_Ag_here_eV": {"r²SCAN": 0.68, "PBEsol": 0.78, "RPBE": 0.58}, "main_hops": [{"hop": 1, "between_forms": ["E", "one that isn't listed"], "atoms_that_move_A": [["Ru", 2.69]], "Ru_at_the_top": {"height_A": 0.72, "neighbours_A": {"Ru": [2.4, 2.47, 2.6, 2.69, 2.87, 2.95], "Ag": [2.61]}, "next_atom_beyond_those_A": 3.09, "Voronoi_volume_A3": 16.9, "Bader_charge_e": -0.0}, "top_over_the_lowest_form_eV": {"r²SCAN": 2.49}}, {"hop": 2, "between_forms": ["E", "B"], "atoms_that_move_A": [["Ag", 2.57]], "Ag_at_the_top": {"height_A": 1.33, "neighbours_A": {"Ru": [2.5, 2.55, 2.56, 2.57, 2.72, 2.8, 3.04, 3.12]}, "next_atom_beyond_those_A": 3.16, "Voronoi_volume_A3": 17.7, "Bader_charge_e": -0.07}, "top_over_its_two_ends_eV": {"r²SCAN": [0.41, 1.4]}, "top_over_the_lowest_form_eV": {"r²SCAN": 2.51}}, {"hop": 3, "between_forms": ["one that isn't listed", "one that isn't listed"], "atoms_that_move_A": [["Ru", 1.94]], "Ru_at_the_top": {"height_A": 0.85, "neighbours_A": {"Ru": [2.41, 2.45, 2.77, 2.82, 2.85, 2.9], "Ag": [2.64]}, "next_atom_beyond_those_A": 3.19, "Voronoi_volume_A3": 18.0, "Bader_charge_e": 0.07, "moment_muB": 0.81}, "top_over_the_lowest_form_eV": {"r²SCAN": 2.55}}, {"hop": 4, "between_forms": ["C", "D"], "atoms_that_move_A": [["Ru", 2.59]], "Ru_at_the_top": {"height_A": 0.74, "neighbours_A": {"Ru": [2.4, 2.57, 2.62, 2.82, 2.9, 2.99], "Ag": [2.75]}, "next_atom_beyond_those_A": 3.18, "Voronoi_volume_A3": 18.6, "Bader_charge_e": 0.04}, "top_over_its_two_ends_eV": {"r²SCAN": [0.74, 0.65]}, "top_over_the_lowest_form_eV": {"r²SCAN": 2.58}}], "lowest_route_along_[-12-1-3]": {"hops_in_a_repeat": 25, "repeat_A": {"[-12-1-3]": 1.43, "normal to [-12-1-3]": 6.17}, "highest_hop": 4, "migration_barrier_eV": {"r²SCAN": 2.58, "PBEsol": 2.67, "RPBE": 2.48}}, "lowest_route_along_the_normal_to_[-12-1-3]": {"hops_in_a_repeat": 25, "repeat_A": {"[-12-1-3]": 1.43, "normal to [-12-1-3]": 6.17}, "highest_hop": 4, "migration_barrier_eV": {"r²SCAN": 2.58, "PBEsol": 2.67, "RPBE": 2.48}}}, {"defect": "Ag as an interstitial, or on a site beside an interstitial Ru atom", "searched": {"PET-MAD": {"starts": 254, "forms": 112, "paths": 1147}, "r²SCAN": {"forms": 11, "paths": 7, "further_tops_looked_at": 3}}, "forms": [{"form": "A", "Ag": {"height_A": 1.43, "neighbours_A": {"Ru": [2.72, 2.75, 2.77, 2.78, 2.8, 2.83, 2.85, 2.85, 2.85, 2.91, 3.0, 3.06]}, "next_atom_beyond_those_A": 3.52, "Voronoi_volume_A3": 16.7, "from_the_nearest_Ru_site_A": 0.2, "Bader_charge_e": -0.05}, "Ru_atom_farthest_off_a_site": {"height_A": 0.46, "neighbours_A": {"Ru": [2.3, 2.36, 2.41, 2.46, 2.49, 2.5, 2.68, 2.77], "Ag": [2.85]}, "next_atom_beyond_those_A": 3.25, "Voronoi_volume_A3": 12.9, "from_the_nearest_Ru_site_A": 1.95}, "Ag_to_that_A": 2.85, "host_atoms_well_off_their_sites": 1, "over_the_lowest_form_eV": {"r²SCAN": 0.0}}, {"form": "B", "Ag": {"height_A": 0.93, "neighbours_A": {"Ru": [2.56, 2.57, 2.57, 2.58, 2.62, 2.71, 2.73, 2.79, 2.8, 2.92, 3.07]}, "next_atom_beyond_those_A": 3.46, "Voronoi_volume_A3": 14.5, "from_the_nearest_Ru_site_A": 0.36, "Bader_charge_e": -0.13}, "Ru_atom_farthest_off_a_site": {"height_A": 0.47, "neighbours_A": {"Ru": [2.27, 2.35, 2.37, 2.5, 2.5, 2.71, 2.8, 2.88], "Ag": [2.57]}, "next_atom_beyond_those_A": 3.29, "Voronoi_volume_A3": 13.1, "from_the_nearest_Ru_site_A": 1.93}, "Ag_to_that_A": 2.57, "host_atoms_well_off_their_sites": 1, "over_the_lowest_form_eV": {"r²SCAN": 0.63}}, {"form": "C", "Ag": {"height_A": 0.91, "neighbours_A": {"Ru": [2.42, 2.44, 2.58, 2.63, 2.63, 2.77, 2.8, 2.98, 3.04]}, "next_atom_beyond_those_A": 3.12, "Voronoi_volume_A3": 15.1, "from_the_nearest_Ru_site_A": 0.69, "Bader_charge_e": -0.09}, "Ru_atom_farthest_off_a_site": {"height_A": 0.14, "neighbours_A": {"Ru": [2.32, 2.38, 2.46, 2.51, 2.52, 2.54, 2.64, 2.7, 2.74]}, "next_atom_beyond_those_A": 3.49, "Voronoi_volume_A3": 13.2, "from_the_nearest_Ru_site_A": 1.63}, "Ag_to_that_A": 4.95, "host_atoms_well_off_their_sites": 2, "over_the_lowest_form_eV": {"r²SCAN": 0.79}}], "lowest_form_over_the_lowest_state_of_Ag_here_eV": {"r²SCAN": 1.59, "PBEsol": 1.59, "RPBE": 1.43}, "main_hops": [{"hop": 1, "between_forms": ["C", "B"], "atoms_that_move_A": [["Ru", 2.71], ["Ru", 2.09], ["Ru", 1.11], ["Ag", 1.04]], "Ag_at_the_top": {"height_A": 1.03, "neighbours_A": {"Ru": [2.5, 2.58, 2.59, 2.67, 2.68, 2.68, 2.71, 2.71, 2.73, 2.76, 3.02]}, "next_atom_beyond_those_A": 3.43, "Voronoi_volume_A3": 14.3, "Bader_charge_e": -0.16}, "top_over_its_two_ends_eV": {"r²SCAN": [0.9, 1.05]}, "top_over_the_lowest_form_eV": {"r²SCAN": 1.69}}], "lowest_route_along_[-12-1-3]": {"highest_hop": 1, "migration_barrier_eV": {"r²SCAN": 1.69, "PBEsol": 1.7, "RPBE": 1.63}}, "lowest_route_along_the_normal_to_[-12-1-3]": {"highest_hop": 1, "migration_barrier_eV": {"r²SCAN": 1.69, "PBEsol": 1.7, "RPBE": 1.63}}}], "result": {"in the perfect crystal": {"carried_in_r²SCAN_by": "Ag in place of Ru, with one Ru vacancy", "activation_energy_eV": {"r²SCAN": 4.79, "PBEsol": 5.11, "RPBE": 4.45}}, "along [-12-1-3]": {"carried_in_r²SCAN_by": "Ag in place of Ru, with one Ru vacancy", "activation_energy_eV": {"r²SCAN": 3.26, "PBEsol": 3.3, "RPBE": 3.05}}, "along the normal to [-12-1-3]": {"carried_in_r²SCAN_by": "Ag in place of Ru, with one Ru vacancy", "activation_energy_eV": {"r²SCAN": 3.26, "PBEsol": 3.3, "RPBE": 3.05}}, "easiest_top_over_the_lowest_state_in_the_perfect_crystal_eV": {"r²SCAN": 2.32, "PBEsol": 2.4, "RPBE": 2.15}, "easiest_direction_less_the_perfect_crystal_eV": {"r²SCAN": -1.53, "PBEsol": -1.81, "RPBE": -1.4}, "with_the_segregation_energy_counted": {"about": "That difference plus the segregation energy is the change in the activation energy of the flux of Ag, while it's dilute and in equilibrium with the perfect crystal. A strongly bound one soon fills its sites, and then gains less.", "easiest_direction_less_the_perfect_crystal_eV": {"r²SCAN": -2.47, "PBEsol": -2.7, "RPBE": -2.3}, "agreement": "The methods agree on the sign. In r²SCAN, PBEsol and RPBE that flux has a lower activation energy along the boundary. They span 0.40 eV, or 15% of the largest."}, "log10_rates": {"about": "The common logarithm of (kT/h) exp(−E/kT), per second, with that activation energy as E. The prefactor is assumed, and entropies and correlation are left out, so it may be off by a few powers of ten.", "at_100_C": {"easiest direction": {"r²SCAN": -31.1, "PBEsol": -31.7, "RPBE": -28.3, "spread": 3.4}, "perfect crystal": {"r²SCAN": -51.8, "PBEsol": -56.1, "RPBE": -47.2, "spread": 8.9}}, "at_400_C": {"easiest direction": {"r²SCAN": -11.3, "PBEsol": -11.6, "RPBE": -9.7, "spread": 1.9}, "perfect crystal": {"r²SCAN": -22.7, "PBEsol": -25.1, "RPBE": -20.2, "spread": 4.9}}}}, "structures": {"of": "Ag in place of Ru, with one Ru vacancy, at the boundary, relaxed in r²SCAN", "cell_A": [[8.6692, 6.1701, 0.0], [-6.474, 6.1701, 0.0], [0.0, 0.0, 24.8674]], "boundary_at_z_A": 12.43, "symbols": "Ru Ru Ru Ru Ru Ru Ru Ru Ru Ru Ru Ru Ru Ru Ru Ru Ru Ru Ru Ru Ru Ru Ru Ru Ru Ru Ru Ru Ru Ru Ru Ru Ru Ru Ru Ru Ru Ru Ru Ru Ru Ru Ru Ru Ru Ru Ru Ru Ru Ru Ru Ru Ru Ru Ru Ru Ru Ru Ru Ru Ru Ru Ru Ru Ru Ru Ru Ru Ru Ru Ru Ru Ru Ru Ru Ru Ru Ru Ru Ru Ru Ru Ru Ru Ru Ru Ru Ru Ru Ru Ru Ru Ru Ru Ru Ru Ru Ru Ru Ru Ru Ru Ru Ru Ru Ru Ru Ru Ru Ru Ru Ru Ru Ru Ru Ru Ru Ru Ru Ru Ru Ru Ru Ru Ru Ru Ru Ru Ru Ru Ru Ru Ru Ru Ru Ru Ru Ru Ru Ru Ru Ru Ru Ru Ru Ru Ru Ru Ru Ru Ru Ru Ru Ru Ru Ru Ru Ru Ru Ru Ru Ru Ru Ru Ru Ru Ag", "lowest_form_A": [[4.06, 0.1, 0.57], [3.13, 2.56, 0.91], [-0.53, 4.72, 1.59], [0.55, 2.3, 1.69], [1.62, 5.29, 23.46], [2.69, 2.96, 23.52], [0.23, 3.25, 24.3], [1.37, 0.72, 24.65], [2.63, 6.27, 0.57], [1.7, 8.73, 0.91], [-1.96, 10.88, 1.59], [-0.88, 8.47, 1.69], [0.19, 11.46, 23.46], [1.26, 9.12, 23.52], [-1.19, 9.42, 24.3], [-0.06, 6.89, 24.65], [7.68, 6.27, 0.57], [6.75, 8.73, 0.91], [3.09, 10.88, 1.59], [4.17, 8.47, 1.69], [5.24, 11.46, 23.46], [6.31, 9.12, 23.52], [3.86, 9.42, 24.3], [4.99, 6.89, 24.65], [2.03, 4.41, 2.41], [2.36, 0.62, 2.52], [4.89, 0.36, 3.27], [3.8, 2.76, 3.48], [1.27, 2.47, 4.18], [0.18, 4.87, 4.27], [2.71, 4.58, 5.0], [3.07, 0.81, 5.15], [0.55, 0.52, 5.87], [-0.52, 2.94, 6.08], [1.99, 2.63, 6.76], [0.92, 5.05, 6.9], [3.44, 4.75, 7.64], [3.81, 0.98, 7.79], [1.27, 0.71, 8.52], [0.2, 3.11, 8.67], [2.73, 2.81, 9.34], [1.6, 5.19, 9.54], [-0.91, 4.84, 10.39], [4.52, 1.1, 10.4], [2.01, 0.97, 11.04], [3.41, 2.98, 11.83], [2.3, 5.52, 12.21], [-0.47, 5.99, 13.02], [4.18, 1.44, 13.99], [3.08, 3.85, 14.1], [1.62, 1.74, 14.79], [1.26, 5.51, 14.92], [-1.25, 5.8, 15.68], [-0.16, 3.41, 15.85], [2.35, 3.71, 16.58], [3.44, 1.3, 16.67], [0.92, 1.59, 17.4], [0.56, 5.36, 17.56], [3.08, 5.65, 18.28], [4.16, 3.24, 18.44], [1.63, 3.55, 19.15], [2.71, 1.13, 19.3], [0.18, 1.42, 20.05], [-0.19, 5.19, 20.18], [2.35, 5.49, 20.9], [3.43, 3.07, 21.02], [0.88, 3.37, 21.71], [2.02, 0.99, 21.96], [4.55, 1.28, 22.69], [-0.89, 5.06, 22.79], [0.61, 10.58, 2.41], [0.93, 6.79, 2.52], [3.46, 6.53, 3.27], [2.38, 8.93, 3.48], [-0.15, 8.64, 4.17], [-1.24, 11.04, 4.27], [1.28, 10.75, 5.0], [1.64, 6.98, 5.15], [-0.89, 6.69, 5.87], [-1.96, 9.11, 6.03], [0.57, 8.79, 6.75], [-0.51, 11.21, 6.89], [2.01, 10.94, 7.64], [2.37, 7.13, 7.79], [-0.16, 6.86, 8.5], [-1.24, 9.27, 8.61], [1.31, 8.99, 9.28], [0.2, 11.39, 9.55], [-2.37, 11.08, 10.25], [3.08, 7.29, 10.35], [0.59, 7.04, 11.04], [-0.49, 9.4, 11.08], [1.96, 9.09, 11.86], [0.81, 11.59, 12.2], [-1.84, 12.24, 13.0], [-0.93, 9.77, 13.34], [2.73, 7.61, 14.01], [1.65, 10.03, 14.12], [0.16, 7.92, 14.81], [-0.14, 11.73, 14.93], [-2.67, 11.98, 15.68], [-1.61, 9.58, 15.9], [0.92, 9.87, 16.58], [2.01, 7.44, 16.65], [-0.52, 7.76, 17.41], [-0.87, 11.54, 17.57], [1.66, 11.83, 18.28], [2.73, 9.4, 18.45], [0.2, 9.72, 19.16], [1.28, 7.3, 19.3], [-1.24, 7.58, 20.06], [-1.61, 11.36, 20.18], [0.92, 11.66, 20.9], [2.0, 9.24, 21.02], [-0.54, 9.54, 21.71], [0.59, 7.16, 21.96], [3.12, 7.45, 22.69], [-2.31, 11.23, 22.79], [5.66, 10.58, 2.41], [5.98, 6.8, 2.52], [8.51, 6.54, 3.27], [7.43, 8.93, 3.49], [4.9, 8.64, 4.17], [3.81, 11.04, 4.27], [6.33, 10.75, 5.02], [6.69, 6.98, 5.15], [4.16, 6.68, 5.87], [3.08, 9.11, 6.03], [5.62, 8.8, 6.75], [4.53, 11.22, 6.9], [7.06, 10.94, 7.66], [7.44, 7.16, 7.78], [4.9, 6.86, 8.48], [3.8, 9.29, 8.59], [6.36, 8.98, 9.27], [5.23, 11.38, 9.57], [2.7, 11.09, 10.28], [8.11, 7.33, 10.41], [5.6, 7.05, 11.03], [4.51, 9.38, 11.07], [6.84, 9.12, 11.88], [5.8, 11.64, 12.24], [3.16, 12.22, 13.0], [4.1, 9.77, 13.35], [7.74, 7.6, 14.0], [6.74, 10.06, 14.08], [5.2, 7.93, 14.84], [4.89, 11.71, 14.93], [2.36, 11.98, 15.68], [3.44, 9.58, 15.91], [5.97, 9.88, 16.56], [7.06, 7.47, 16.67], [4.53, 7.76, 17.42], [4.18, 11.53, 17.56], [6.7, 11.83, 18.28], [7.79, 9.41, 18.4], [5.25, 9.72, 19.15], [6.33, 7.3, 19.3], [3.8, 7.59, 20.06], [3.43, 11.36, 20.18], [5.97, 11.66, 20.9], [7.05, 9.24, 21.02], [4.5, 9.54, 21.71], [5.64, 7.16, 21.96], [8.17, 7.45, 22.69], [2.73, 11.23, 22.79], [0.76, 3.25, 12.56]], "top_of_the_easiest_route_A": [[4.06, 0.1, 0.57], [3.13, 2.56, 0.91], [-0.53, 4.72, 1.59], [0.55, 2.3, 1.69], [1.62, 5.29, 23.46], [2.69, 2.96, 23.52], [0.23, 3.25, 24.3], [1.37, 0.72, 24.65], [2.63, 6.27, 0.57], [1.7, 8.73, 0.91], [-1.96, 10.88, 1.59], [-0.88, 8.47, 1.69], [0.19, 11.46, 23.46], [1.26, 9.12, 23.52], [-1.19, 9.42, 24.3], [-0.06, 6.89, 24.65], [7.68, 6.27, 0.57], [6.75, 8.73, 0.91], [3.09, 10.88, 1.59], [4.17, 8.47, 1.69], [5.24, 11.46, 23.46], [6.31, 9.12, 23.52], [3.86, 9.42, 24.3], [4.99, 6.89, 24.65], [2.03, 4.4, 2.41], [2.36, 0.62, 2.52], [4.89, 0.35, 3.26], [3.8, 2.74, 3.48], [1.28, 2.45, 4.17], [0.19, 4.85, 4.26], [2.71, 4.56, 5.0], [3.07, 0.78, 5.14], [0.55, 0.49, 5.87], [-0.53, 2.91, 6.03], [2.0, 2.59, 6.75], [0.92, 5.01, 6.88], [3.44, 4.71, 7.64], [3.82, 0.94, 7.77], [1.28, 0.64, 8.51], [0.2, 3.07, 8.62], [2.74, 2.73, 9.32], [1.62, 5.14, 9.53], [-0.92, 4.86, 10.29], [4.51, 1.08, 10.39], [1.94, 0.82, 11.13], [0.95, 3.17, 11.06], [3.38, 2.89, 11.88], [2.31, 5.47, 12.15], [-0.51, 6.22, 12.98], [4.14, 1.51, 14.05], [3.1, 3.93, 14.11], [1.63, 1.75, 14.83], [1.27, 5.65, 15.02], [-1.29, 5.84, 15.7], [-0.21, 3.45, 15.95], [2.34, 3.73, 16.56], [3.44, 1.34, 16.71], [0.91, 1.63, 17.41], [0.54, 5.38, 17.55], [3.07, 5.69, 18.29], [4.15, 3.27, 18.45], [1.62, 3.58, 19.16], [2.7, 1.16, 19.32], [0.18, 1.44, 20.06], [-0.19, 5.22, 20.2], [2.34, 5.51, 20.91], [3.43, 3.09, 21.03], [0.88, 3.38, 21.71], [2.02, 1.0, 21.97], [4.55, 1.28, 22.7], [-0.89, 5.07, 22.79], [0.61, 10.57, 2.41], [0.93, 6.79, 2.51], [3.47, 6.52, 3.26], [2.38, 8.91, 3.48], [-0.15, 8.62, 4.16], [-1.24, 11.02, 4.26], [1.29, 10.73, 5.0], [1.65, 6.95, 5.14], [-0.88, 6.66, 5.86], [-1.95, 9.08, 6.03], [0.58, 8.76, 6.74], [-0.51, 11.18, 6.88], [2.02, 10.89, 7.64], [2.39, 7.12, 7.76], [-0.14, 6.82, 8.48], [-1.24, 9.23, 8.6], [1.32, 8.93, 9.28], [0.19, 11.31, 9.52], [-2.34, 11.03, 10.26], [3.11, 7.25, 10.34], [0.61, 7.02, 11.01], [-0.5, 9.34, 11.09], [1.99, 9.07, 11.86], [0.92, 11.54, 12.16], [-1.84, 12.28, 13.01], [-0.92, 9.83, 13.32], [2.71, 7.62, 14.01], [1.62, 10.06, 14.13], [0.16, 8.0, 14.84], [-0.13, 11.81, 14.94], [-2.68, 12.02, 15.71], [-1.6, 9.65, 15.9], [0.92, 9.92, 16.61], [2.01, 7.51, 16.68], [-0.52, 7.8, 17.42], [-0.87, 11.58, 17.57], [1.65, 11.86, 18.27], [2.72, 9.44, 18.46], [0.19, 9.75, 19.17], [1.28, 7.33, 19.32], [-1.25, 7.61, 20.07], [-1.62, 11.39, 20.19], [0.92, 11.68, 20.91], [2.0, 9.26, 21.03], [-0.55, 9.56, 21.72], [0.59, 7.17, 21.96], [3.12, 7.45, 22.69], [-2.32, 11.24, 22.79], [5.66, 10.57, 2.41], [5.98, 6.78, 2.51], [8.51, 6.52, 3.26], [7.43, 8.91, 3.48], [4.9, 8.62, 4.16], [3.81, 11.02, 4.26], [6.34, 10.73, 5.0], [6.7, 6.95, 5.14], [4.17, 6.66, 5.86], [3.1, 9.08, 6.03], [5.63, 8.77, 6.74], [4.55, 11.18, 6.89], [7.07, 10.89, 7.65], [7.43, 7.12, 7.75], [4.92, 6.82, 8.47], [3.83, 9.24, 8.6], [6.37, 8.94, 9.29], [5.22, 11.33, 9.56], [2.71, 11.02, 10.23], [8.14, 7.24, 10.37], [5.64, 7.02, 11.04], [4.58, 9.35, 11.1], [7.03, 9.07, 11.89], [5.88, 11.6, 12.19], [1.97, 13.44, 13.17], [4.07, 9.84, 13.37], [6.61, 10.02, 14.11], [5.19, 8.0, 14.8], [4.88, 11.72, 14.9], [2.36, 12.03, 15.66], [3.44, 9.62, 15.91], [5.95, 9.93, 16.6], [7.04, 7.53, 16.72], [4.52, 7.8, 17.42], [4.17, 11.58, 17.57], [6.69, 11.86, 18.29], [7.78, 9.44, 18.46], [5.24, 9.75, 19.16], [6.33, 7.33, 19.29], [3.8, 7.61, 20.06], [3.43, 11.39, 20.19], [5.96, 11.68, 20.91], [7.05, 9.26, 21.04], [4.5, 9.55, 21.72], [5.64, 7.17, 21.97], [8.17, 7.45, 22.69], [2.73, 11.24, 22.8], [0.49, 3.74, 13.43]]}, "notes_on_the_results": {"doubts": ["For Ag as an interstitial, or on a site beside an interstitial Ru atom, at the boundary: its highest hop along [-12-1-3] moves 4 atoms at once, by 7.0 Å in all, in a cell only 8.9 Å wide, so its barrier may depend on that width.", "For Ag as an interstitial, or on a site beside an interstitial Ru atom, at the boundary: its highest hop along the normal to [-12-1-3] moves 4 atoms at once, by 7.0 Å in all, in a cell only 8.9 Å wide, so its barrier may depend on that width."]}, "run_times": ["search for forms and paths on the learned potential PET-MAD, 22 runs (95 to 169 atoms): 2 to 2,377 s each on 8 vCPUs (AMD EPYC, Intel Xeon).", "search for forms and paths on the learned potential PET-MAD, 2 runs (167 to 169 atoms): 2,845 to 6,209 s each on 16 vCPUs (AMD EPYC, Intel Xeon).", "force constants on the learned potential PET-MAD, from which DFT's optimiser starts, 21 runs (167 to 169 atoms): 42 to 291 s each on 8 vCPUs (AMD EPYC, Intel Xeon).", "r²SCAN relaxations of forms, paths and saddles in the DFT code, 28 runs (167 to 169 atoms): 12 to 271 s each on one H100.", "r²SCAN single point, with a search for lower electronic states, in the DFT code, 15 runs (167 to 169 atoms): 59 to 78 s each on one H100.", "PBEsol stresses of the perfect crystal, for its lattice, in the DFT code (2 atoms): 13 s on 16 vCPUs (AMD EPYC).", "PBEsol single point, with a search for lower electronic states, in the DFT code, 6 runs (167 to 169 atoms): 28 to 38 s each on one H100.", "RPBE stresses of the perfect crystal, for its lattice, in the DFT code (2 atoms): 13 s on 16 vCPUs (AMD EPYC).", "RPBE single point, with a search for lower electronic states, in the DFT code, 6 runs (167 to 169 atoms): 27 to 45 s each on one H100.", "r²SCAN single point, with a search for lower electronic states, in the DFT code (168 atoms): 60 s on one H200.", "PBEsol single point, with a search for lower electronic states, in the DFT code (168 atoms): 29 s on one H200.", "RPBE single point, with a search for lower electronic states, in the DFT code (168 atoms): 27 s on one H200.", "r²SCAN relaxations of forms, paths and saddles in the DFT code, 7 runs (95 to 96 atoms): 186 to 672 s each on 8 vCPUs (AMD EPYC 9755).", "r²SCAN single point, with a search for lower electronic states, in the DFT code, 8 runs (95 to 96 atoms): 676 to 1,544 s each on 8 vCPUs (AMD EPYC, AMD EPYC 9755, Intel Xeon).", "PBEsol single point, with a search for lower electronic states, in the DFT code, 5 runs (95 to 96 atoms): 238 to 544 s each on 8 vCPUs (AMD EPYC, AMD EPYC 9755).", "RPBE single point, with a search for lower electronic states, in the DFT code, 5 runs (95 to 96 atoms): 251 to 894 s each on 8 vCPUs (AMD EPYC, AMD EPYC 9755, Intel Xeon)."]}